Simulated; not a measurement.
{"formula": "TmNiC2", "space_group": "Amm2", "property": "vacancy", "of": {"defect": "C vacancy", "charge": 0}, "method": {"name": "r²SCAN supercell, relaxed in a fixed cell", "program": "our DFT code", "known_error": "In 25 pure metals the vacancy's energy was 0.3 eV from the measured one on average and up to 1.1 eV off; no alloy or metallic compound was checked, and of magnetic compounds only two oxides, whose O vacancies were 0.3 and 0.9 eV too high."}, "notes": ["It is in a supercell of 72 atoms that repeats every 9.8 Å.", "The 4f electrons of Tm are held in the core, so their moments are left out, and their number can't change beside a vacancy.", "In the compound the chemical potential of C is at most its element's, and wherever it is lower, the vacancy costs less by as much.", "The remaining notes are on the crystal's structure and ground state.", "Tm is calculated as trivalent, with its 4f electrons held in the core, so their moment and levels are left out. Its PAW file is pslibrary's, regenerated with an added f projector that was set by agreement with VASP."], "values": {"formation_energy_with_its_atom_put_in_its_element_eV": 1.81, "the_same_with_no_atom_moved_eV": 2.17, "element_as": "graphite (space group P6_3/mmc)", "change_of_net_moment_without_4f_moments_muB": 0.0}, "structure": {"cell": {"a": 3.496, "b": 4.463, "c": 5.932}, "sites": [["Tm", "2a", 0, 0, 0], ["Ni", "2b", 0.5, 0, 0.3909], ["C", "4e", 0.5, 0.1535, 0.7005]], "relaxed_in": "r²SCAN", "starting_structure": "a calculated one from the Materials Project"}, "ground_state": {"method": "r²SCAN", "program": "our DFT code", "energy_above_hull_meV_per_atom": 0, "magnetic_order_without_4f_moments": "none"}, "repeats": [{"of": "a vacancy", "report": ["Vacancy of C, by VASP in r²SCAN, with the atoms where our DFT code left them: 1.77 eV, against graphite (space group P6_3/mmc). VASP was run without spin, since the first relaxation ended with no moment, so it doesn't check the moment.", "It ran on the relaxation's k-points, where it gave 1.79 eV, and takes the first calculation's correction for finer ones. Its own bands weren't checked for crowding by electrons or holes.", "The repeat keeps the first calculation's atoms and supercell, so it doesn't show whether a lower form was missed, or test the supercell's size.", "The f projector that our DFT code uses for Tm was set by agreement with VASP, so the two codes aren't wholly independent here."]}], "notes_on_the_results": {"notes": ["Relaxing moves the nearest atom, C, by 0.84 Å inwards. The distances that shorten by 0.4 Å or more, to under 3.6 Å, are 1 C–Tm from 3.60 to 2.80 Å, 1 C–Tm from 3.60 to 2.92 Å, 1 C–Ni from 3.13 to 2.26 Å, 2 C–C from 3.71 to 3.29 Å and 1 C–C from 4.46 to 3.55 Å.", "A learned potential (PET-OMat) gave DFT its first guess, and found no other low minimum by pushing the atoms around this vacancy. From the undistorted crystal, DFT reached the same energy."]}, "run_times": {"this_property": ["The learned potential PET-OMat, relaxations of a supercell with a vacancy (71 atoms, 1 defect position): 38 s on 16 vCPUs (AMD EPYC).", "Our DFT code, r²SCAN relaxation in a fixed cell, 3 runs (3×3×3 k-mesh): from 89 s (72 atoms, 5 steps) to 2.9 min (71 atoms, 10 steps) on 16 vCPUs (AMD EPYC), summing to 7.1 min.", "Our DFT code, r²SCAN single point, 8 runs: from 17 s (4 atoms, 3,240 k-points) to 7.0 min (72 atoms, 180 k-points) on 16 vCPUs (AMD EPYC), summing to 21 min.", "Our DFT code, r²SCAN single point (4 atoms, 486 k-points): 16 s on 4 vCPUs (AMD EPYC).", "Together these used 7.8 vCPU-hours.", "Its runs, timed or not, include those on the perfect crystal, but not any shared ones behind its element's energy."]}}